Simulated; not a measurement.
{"title": "On bare bixbyite Y₂O₃(111), one Y atom takes 3 Cl and then 2 NH₃", "sort": "ligand addition", "process": "A model of a step in thermal atomic layer etching. Materials and reagents are varied systematically, so this pair needn't be a known or workable etch.", "surface": "bare bixbyite Y₂O₃(111). The reacting atom is one of the top Y atoms, chosen for its low coordination. It starts with 5 O as neighbours.", "notation": "Each energy is that of its equation's right side less the left, so it's negative where energy is released. What isn't in square brackets is a gas.", "series": [{"series": "On oxides, a metal atom takes 3 Cl and then 2 NH₃", "what_changes": "the surface", "here": "bare bixbyite Y₂O₃(111)"}, {"series": "On the (111) face of a bixbyite oxide, a metal atom takes 3 Cl and then 2 NH₃", "what_changes": "the compound", "here": "Y₂O₃"}, {"series": "On bare bixbyite Y₂O₃(111), one Y atom takes 3 Cl and then 2 of a neutral base", "what_changes": "the ligand", "here": "NH₃"}, {"series": "On bare bixbyite Y₂O₃(111), one Y atom takes 3 Cl and then one NH₃ after another", "what_changes": "their number", "here": 2}], "method": {"slab": "The slab was cut from the bulk crystal, with 3 trilayers, of which the lowest is held. Its back is bare and relaxed. For this record DFT relaxed all but the 40 held atoms of the slab's 120 (Y₄₈O₇₂), in a periodic cell of 14.97 by 14.97 Å at 120° (1.94 nm²) that is 27.5 Å high.", "dft": "Plane-wave PAW DFT in our DFT code, with a cutoff of 570 eV (around which the plane waves fade out), the Γ point alone, Gaussian smearing of 0.02 eV and a dipole correction. Each gas is one molecule in a box, at the same cutoff. Structures were converged on r²SCAN+rVV10's own forces, to 0.03 eV/Å unless a doubt says otherwise, by our optimiser, in which a learned potential only chooses the next point. Each energy is then a single point with a search for lower electronic states, magnetic ones included. The values in HSE06-D3(BJ), rev-vdW-DF2, RPBE and ωB97M-V are such single points on r²SCAN+rVV10's structures, and not those methods' own minima or saddles. RPBE has no dispersion term, so can put a state that dispersion binds, as it does a large adsorbed molecule, far too high.", "search": "Each changed surface was searched with the potential PET-MAD-S 1.6, learned from r²SCAN without spin, with D3(BJ) added, in 480 to 1152 relaxations from random starts, short hot dynamics, ligands placed anew, hops of anions and hops of protons. Only forms in which every ligand is whole and bonded to the reacting atom, and no other metal atom has moved by over 1.6 Å, were counted. Those counts include a deeper search, from new starts and with more moves of anions, for the surface with 3 Cl and 1 NH₃ on its Y atom and 3 H on its O atoms, the surface with 3 Cl and 2 NH₃ on its Y atom and 3 H on its O atoms and the surface without its Y atom and with 3 H in its place. Some of its starts had the Cl and OH where other ligands' searches had put them. The vacancy was also searched without the limit on moves, which gained 0.1 eV at most. Molecules' shapes and spins were searched with the learned potential OrbMol-v2. DFT relaxed the lowest one or few of each, and its own lowest is given. A lower form may exist.", "crystal": "The bulk crystal is Y₂O₃ in the space group Ia-3, relaxed in r²SCAN+rVV10, with a 3×3×3 mesh of k-points."}, "known_errors": ["This sort of step hasn't been checked against measurements on surfaces.", "A search with twice the effort and another seed led DFT to a form of one of the changed surfaces over 0.1 eV lower in 11 of 46 repeated cases (by up to 1.33 eV). Those repeats were made without any deeper search. On halides, slabs with 1.5 to 2.1 times the atoms changed 12 cases' energies by 0.076 eV on average (2.1% of their mean size), and by at most 0.22. VASP, on the same structures and where it found the same total moments, changed 26 cases' energies by 0.035 eV on average (1.3% of their mean size), and by at most 0.18. A finer k-mesh changed 24 cases' energies by 0.007 eV on average (0.2% of their mean size), and by at most 0.08.", "With two or more ligands on the atom, one search alone can miss a far lower form. ", "Molecules and crystals passed our check of the changes between like cases, against measured or tabulated enthalpies, which include the vibrations that these energies lack. r²SCAN+rVV10's mean errors, with their shares of the enthalpies' mean size, were 0.17 eV (5%) for 19 sublimations of halides, 0.10 eV (9%) for 13 gaseous dimers and adducts, 0.31 eV (33%) for 9 gas reactions that each exchange two to four F for Cl (half of it from InF₃ alone) and 0.33 eV (35%) for 4 reactions that form gaseous acetylacetonates. In the first two groups its values mostly lie above the enthalpies. On r²SCAN+rVV10's structures the four shares were 4, 8, 50 and 52% in HSE06-D3(BJ); 11, 10, 39 and 46% in rev-vdW-DF2; 43, 42, 41 and 53% in RPBE; 4, 5, 35 and 24% in ωB97M-V.", "Energies are electronic ones, extrapolated to no smearing, with no zero-point, thermal or entropy terms and no spin–orbit coupling. They hold for this slab and coverage, and the slab's size wasn't varied for this case.", "These are differences between minima. No barrier was calculated, nor any decomposition of the ligands, and each gas is the one written molecule, though some would condense or form larger ones."], "values": [{"quantity": "energy to take up the last ligand", "definition": "[the surface with 3 Cl and 1 NH₃ on its Y atom and 3 H on its O atoms] + NH₃ → [the surface with 3 Cl and 2 NH₃ on its Y atom and 3 H on its O atoms]", "eV": {"r²SCAN+rVV10": -0.45, "HSE06-D3(BJ)": -0.41, "rev-vdW-DF2": -0.38, "RPBE": 0.04, "ωB97M-V": -0.45}, "agreement": "The 4 methods with dispersion agree on the sign, and span 0.07 eV, or 16% of r²SCAN+rVV10's value. RPBE, without dispersion, has the opposite sign to r²SCAN+rVV10."}, {"quantity": "energy for the atom to leave with its ligands", "definition": "[the surface with 3 Cl and 2 NH₃ on its Y atom and 3 H on its O atoms] → [the surface without its Y atom and with 3 H in its place] + YCl₃(NH₃)₂", "eV": {"r²SCAN+rVV10": 5.84, "HSE06-D3(BJ)": 5.91, "rev-vdW-DF2": 5.2, "RPBE": 2.98, "ωB97M-V": 6.22}, "agreement": "The 4 methods with dispersion agree on the sign, and span 1.02 eV, or 17% of r²SCAN+rVV10's value. RPBE, without dispersion, has the same sign as r²SCAN+rVV10."}, {"quantity": "energy of the whole removal from this site", "definition": "[the starting surface] + 3 HCl + 2 NH₃ → [the surface without its Y atom and with 3 H in its place] + YCl₃(NH₃)₂", "eV": {"r²SCAN+rVV10": -2.97, "HSE06-D3(BJ)": -2.9, "rev-vdW-DF2": -2.68, "RPBE": -2.82, "ωB97M-V": -2.84}, "agreement": "The 4 methods with dispersion agree on the sign, and span 0.29 eV, or 10% of r²SCAN+rVV10's value. RPBE, without dispersion, has the same sign as r²SCAN+rVV10."}, {"quantity": "energy of the whole removal from the bulk crystal", "definition": "[one Y atom's share of the bulk crystal] + 3 HCl + 2 NH₃ → YCl₃(NH₃)₂ + 1.5 H₂O", "eV": {"r²SCAN+rVV10": -1.56, "HSE06-D3(BJ)": -1.5, "rev-vdW-DF2": -1.43, "RPBE": -1.94, "ωB97M-V": -1.46}, "agreement": "The 4 methods with dispersion agree on the sign, and span 0.13 eV, or 8% of r²SCAN+rVV10's value. RPBE, without dispersion, has the same sign as r²SCAN+rVV10."}], "notes": ["In the search for the surface with 3 Cl and 1 NH₃ on its Y atom and 3 H on its O atoms, the learned potential met a form 1.32 eV below its own lowest, in which a ligand was no longer bonded to the reacting atom, and which DFT didn't calculate. That form was passed over, so the state may be metastable.", "With 3 Cl and 1 NH₃, 1 Cl lies under the surface, and no way there was calculated. So that state's energy isn't that of binding on top.", "With 3 Cl and 1 NH₃, 2 of the surface's own O have changed site. That state's energy includes this, on which the methods can differ much.", "In the search for the surface with 3 Cl and 2 NH₃ on its Y atom and 3 H on its O atoms, the learned potential met a form 1.86 eV below its own lowest, in which a ligand was no longer bonded to the reacting atom, and which DFT didn't calculate. That form was passed over, so the state may be metastable.", "With 3 Cl and 2 NH₃, 1 Cl lies under the surface, and no way there was calculated. So that state's energy isn't that of binding on top.", "With 3 Cl and 2 NH₃, 2 of the surface's own O have changed site. That state's energy includes this, on which the methods can differ much."], "states": {"about": "All of these are r²SCAN+rVV10's, unless a key names another method. An atom's number is its place in the cell, and a bonded neighbour is any atom within about 1.3 times the sum of the covalent radii. A slab's gap and edges are those of the whole thin slab at its k-points, surface states and underside included, so they aren't the material's own. Where a molecule has no bound empty level, its LUMO is a state of its box. The dipole is the whole cell's, and is positive where its positive end is on top. Numbers differ from state to state. Positions are those of the reacting atom, its ligands and their bonded neighbours, or of the atoms around a vacancy, with the vacuum along +z.", "each": [{"state": "the starting surface", "formula": "Y₄₈O₇₂", "bonded_neighbours_Å": {"Y106": "O115 2.18, O80 2.20, O111 2.24, O109 2.24, O88 2.40"}, "bonds_that_tie_it_to_the_surface_Å": {"Y106": [2.18, 2.2, 2.24, 2.24, 2.4]}, "bader_charges_e": {"Y106": 2.19}, "gap_eV": {"r²SCAN+rVV10": 3.51, "HSE06-D3(BJ)": 4.38}, "band_edges_from_the_vacuum_eV": {"r²SCAN+rVV10": {"highest_filled": -5.7, "lowest_empty": -2.19}, "HSE06-D3(BJ)": {"highest_filled": -6.37, "lowest_empty": -1.99}}, "dipole_e_Å": 0.0, "positions_Å": "O80 9.28 3.36 11.06; O88 9.46 0.75 12.39; Y106 9.36 3.00 13.22; O109 7.29 2.23 13.59; O111 9.39 5.20 13.59; O115 11.37 2.33 13.72"}, {"state": "the surface with 3 Cl and 1 NH₃ on its Y atom and 3 H on its O atoms", "formula": "Y₄₈NH₆O₇₂Cl₃", "other_starts_relaxed_by_dft_lie_higher_by_eV": [0.13, 0.15, 0.94, 1.12, 2.64, 2.74, 2.91, 2.92], "bonded_neighbours_Å": {"Y106": "O115 2.15, O111 2.19, O88 2.28, N127 2.50, Cl125 2.71, Cl123 2.95, Cl124 3.03", "H121": "O80 0.96", "H122": "O109 0.96", "H126": "O119 0.96"}, "bonds_that_tie_it_to_the_surface_Å": {"Y106": [2.15, 2.19, 2.28]}, "ligands'_bonds_to_metal_atoms_Å": ["Cl: Cl123–Y101 2.97, Cl123–Y104 2.80, Cl123–Y106 2.95", "Cl: Cl124–Y99 2.86, Cl124–Y103 2.94, Cl124–Y106 3.03", "Cl: Cl125–Y53 2.74, Cl125–Y60 2.74, Cl125–Y68 3.14, Cl125–Y106 2.71", "NH₃: N127–Y106 2.50"], "rise_from_its_starting_place_Å": 0.81, "bader_charges_e": {"Y106": 2.19, "Cl123": -0.81, "Cl124": -0.82, "Cl125": -0.82, "N127": -1.14, "sum over the ligands": -2.4}, "gap_eV": {"r²SCAN+rVV10": 3.57, "HSE06-D3(BJ)": 4.42}, "dipole_e_Å": 0.27}, {"state": "the surface with 3 Cl and 2 NH₃ on its Y atom and 3 H on its O atoms", "formula": "Y₄₈N₂H₉O₇₂Cl₃", "other_starts_relaxed_by_dft_lie_higher_by_eV": [1.66, 1.74, 1.77, 1.79], "bonded_neighbours_Å": {"Y106": "O115 2.20, O111 2.24, O88 2.43, N124 2.59, N129 2.61, Cl133 2.82, Cl128 2.84, Cl123 2.95", "H121": "O80 0.96", "H122": "O109 0.96", "H134": "O119 0.96"}, "bonds_that_tie_it_to_the_surface_Å": {"Y106": [2.2, 2.24, 2.43]}, "ligands'_bonds_to_metal_atoms_Å": ["Cl: Cl123–Y101 2.97, Cl123–Y104 2.80, Cl123–Y106 2.95", "NH₃: N124–Y106 2.59", "Cl: Cl128–Y99 2.91, Cl128–Y103 3.02, Cl128–Y106 2.84", "NH₃: N129–Y106 2.61", "Cl: Cl133–Y53 2.76, Cl133–Y60 2.76, Cl133–Y68 3.09, Cl133–Y106 2.82"], "rise_from_its_starting_place_Å": 1.01, "bader_charges_e": {"Y106": 2.21, "Cl123": -0.81, "N124": -1.12, "Cl128": -0.81, "N129": -1.15, "Cl133": -0.82, "sum over the ligands": -2.39}, "gap_eV": {"r²SCAN+rVV10": 3.56, "HSE06-D3(BJ)": 4.41}, "band_edges_from_the_vacuum_eV": {"r²SCAN+rVV10": {"highest_filled": -5.25, "lowest_empty": -1.68}, "HSE06-D3(BJ)": {"highest_filled": -5.92, "lowest_empty": -1.51}}, "dipole_e_Å": 0.45, "positions_Å": "Y53 11.14 4.27 9.76; Y60 7.35 4.38 9.91; Y68 9.11 1.09 10.29; O80 11.23 8.78 14.34; O88 9.49 0.80 12.42; Y99 7.41 -0.10 13.08; Y101 11.41 6.69 13.12; Y103 11.55 0.08 13.22; Y104 7.51 6.65 13.20; Y106 9.32 2.41 14.24; O109 16.78 5.20 14.36; O111 7.19 2.06 13.64; O115 11.48 2.20 13.89; O119 14.91 2.04 14.25; H121 11.33 8.82 15.29; H122 16.70 5.31 15.31; Cl123 9.38 5.30 14.79; N124 7.76 2.62 16.29; H125 7.48 3.57 16.51; H126 8.01 2.16 17.16; H127 6.95 2.14 15.90; Cl128 9.34 -0.25 15.25; N129 10.70 2.72 16.43; H130 11.53 2.73 15.83; H131 10.77 1.94 17.07; H132 10.67 3.58 16.97; Cl133 9.31 3.80 11.78; H134 14.70 1.96 15.19"}, {"state": "NH₃", "formula": "NH₃", "bader_charges_e": {"N1": -1.05}}, {"state": "the surface without its Y atom and with 3 H in its place", "formula": "Y₄₇H₃O₇₂", "other_starts_relaxed_by_dft_lie_higher_by_eV": [0.07, 0.17], "bonded_neighbours_Å": {"H120": "O108 0.97", "H121": "O110 0.96", "H122": "O114 0.96", "O80": "Y60 2.18, Y53 2.19, Y68 2.25", "O108": "H120 0.97, Y106 2.28, Y99 2.29", "O88": "Y99 2.20, Y68 2.22, Y103 2.22", "O114": "H122 0.96, Y103 2.25, Y98 2.29", "O110": "H121 0.96, Y104 2.28, Y101 2.30"}, "gap_eV": {"r²SCAN+rVV10": 3.47, "HSE06-D3(BJ)": 4.33}, "dipole_e_Å": 0.17, "positions_Å": "O80 9.27 3.40 10.96; O88 9.50 0.53 12.39; O108 7.21 2.18 13.59; O110 9.44 5.61 14.13; O114 11.70 2.14 14.16; H120 8.04 2.54 13.25; H121 9.41 4.77 14.59; H122 11.26 2.61 14.87"}, {"state": "YCl₃(NH₃)₂", "formula": "YN₂H₆Cl₃", "bonded_neighbours_Å": {"Y1": "N9 2.48, N5 2.48, Cl3 2.50, Cl4 2.50, Cl2 2.50"}, "bader_charges_e": {"Y1": 2.15, "Cl2": -0.76, "Cl3": -0.76, "Cl4": -0.76, "N5": -1.16, "N9": -1.16}, "homo_lumo_gap_eV": {"r²SCAN+rVV10": 6.17, "HSE06-D3(BJ)": 6.62}, "positions_Å": "Y1 8.49 9.00 9.10; Cl2 9.44 7.52 7.32; Cl3 6.06 8.91 9.63; Cl4 9.98 10.57 10.34; N5 8.07 10.76 7.40; H6 7.08 11.00 7.34; H7 8.36 10.46 6.47; H8 8.57 11.61 7.61; N9 8.93 7.24 10.80; H10 8.07 6.95 11.25; H11 9.55 7.58 11.52; H12 9.36 6.42 10.38"}, {"state": "HCl", "formula": "HCl", "bonded_neighbours_Å": {"H1": "Cl2 1.28"}, "bader_charges_e": {"H1": 0.29, "Cl2": -0.29}}, {"state": "H₂O", "formula": "H₂O", "bonded_neighbours_Å": {"H1": "O2 0.96"}, "bader_charges_e": {"H1": 0.57, "O2": -1.14}}]}, "run_times": ["r²SCAN+rVV10 relaxation in our DFT code, with the learned potential PET-MAD choosing the steps, 22 runs (120 to 134 atoms): 65 to 213 s each on 16 vCPUs (AMD EPYC, AMD EPYC 9755, Intel Xeon, Intel Xeon 6975P-C).", "r²SCAN+rVV10 single point in our DFT code, with a search for lower electronic states, 22 runs (120 to 134 atoms): 114 to 553 s each on 16 vCPUs (AMD EPYC, Intel Xeon).", "search for low forms with the learned potential PET-MAD and D3(BJ), 22 runs (122 to 150 atoms): 953 to 5,268 s each on 16 vCPUs (AMD EPYC, Intel Xeon).", "search for low forms with the learned potential PET-MAD and D3(BJ) (120 atoms): 2,345 s on 32 vCPUs (AMD EPYC).", "rev-vdW-DF2 single point in our DFT code, with a search for lower electronic states, 5 runs (120 to 134 atoms): 70 to 139 s each on 16 vCPUs (AMD EPYC, AMD EPYC 9755, Intel Xeon 6975P-C).", "RPBE single point in our DFT code, with a search for lower electronic states, 5 runs (120 to 134 atoms): 60 to 254 s each on 16 vCPUs (AMD EPYC, Intel Xeon, Intel Xeon Platinum 8488C).", "HSE06-D3(BJ) single point in our DFT code, with a search for lower electronic states, 3 runs (120 to 122 atoms): 18 to 21 s each on one H200.", "ωB97M-V single point in our DFT code, with a search for lower electronic states, 2 runs (120 to 122 atoms): 44 to 51 s each on one H200.", "HSE06-D3(BJ) single point in our DFT code, with a search for lower electronic states, 2 runs (130 to 134 atoms): 22 to 24 s each on one H100.", "ωB97M-V single point in our DFT code, with a search for lower electronic states, 3 runs (122 to 134 atoms): 59 to 79 s each on one H100.", "search for a molecule's low forms with the learned potential OrbMol-v2, 4 runs (2 to 12 atoms): 8 to 26 s each on 8 vCPUs (AMD EPYC).", "r²SCAN+rVV10 relaxation of a molecule in our DFT code, with the learned potential OrbMol-v2 choosing the steps, 4 runs (2 to 12 atoms): 13 to 23 s each on 16 vCPUs (AMD EPYC).", "r²SCAN+rVV10 single point of a molecule in our DFT code, with a search for lower electronic states, 4 runs (2 to 12 atoms): 32 to 209 s each on 8 vCPUs (AMD EPYC, Intel Xeon).", "rev-vdW-DF2 single point of a molecule in our DFT code, with a search for lower electronic states, 4 runs (2 to 12 atoms): 18 to 42 s each on 8 vCPUs (AMD EPYC).", "RPBE single point of a molecule in our DFT code, with a search for lower electronic states, 4 runs (2 to 12 atoms): 9 to 25 s each on 8 vCPUs (AMD EPYC).", "HSE06-D3(BJ) single point of a molecule in our DFT code, with a search for lower electronic states, 3 runs (2 to 4 atoms): 17 to 23 s each on 8 vCPUs (AMD EPYC).", "ωB97M-V single point of a molecule in our DFT code, with a search for lower electronic states, 3 runs (2 to 4 atoms): 60 to 68 s each on 8 vCPUs (AMD EPYC).", "HSE06-D3(BJ) single point of a molecule in our DFT code, with a search for lower electronic states (12 atoms): 96 s on 16 vCPUs (Intel Xeon).", "ωB97M-V single point of a molecule in our DFT code, with a search for lower electronic states (12 atoms): 119 s on 16 vCPUs (Intel Xeon).", "r²SCAN+rVV10 single point of the bulk crystal in our DFT code, with a search for lower electronic states (40 atoms): 28 s on 16 vCPUs (AMD EPYC).", "rev-vdW-DF2 single point of the bulk crystal in our DFT code, with a search for lower electronic states (40 atoms): 12 s on 16 vCPUs (AMD EPYC).", "RPBE single point of the bulk crystal in our DFT code, with a search for lower electronic states (40 atoms): 16 s on 16 vCPUs (AMD EPYC).", "HSE06-D3(BJ) single point of the bulk crystal in our DFT code, with a search for lower electronic states (40 atoms): 26 s on one H200.", "ωB97M-V single point of the bulk crystal in our DFT code, with a search for lower electronic states (40 atoms): 66 s on one H200."]}